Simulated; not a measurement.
{"formula": "ReBe2", "space_group": "P6_3/mmc", "property": "surface energy and work function", "of": {"face": "(1 0 -1 0)", "terminations": ["2 Be, with 2 Be at 0.64 Å and Re2Be at 1.26 Å beneath it as cut", "2 Be, with Re2Be at 0.63 Å beneath it as cut"]}, "method": {"name": "r²SCAN on a slab", "program": "dft", "known_error": "In our r²SCAN tests, work functions were 0.2 eV too low on average and up to 0.7 (37 faces of 16 crystals), and five elements' mean surface energies within 21% of measurement; compounds' are untested."}, "notes": ["The surface stress is rough: in our test on one face of a metal, it went from 0.8 to 1.9 N/m with the mesh and the thickness.", "The slab's two sides differ, so its energy and stress are their means, and any pair of numbers is in the order of the terminations.", "The slab is bare and stoichiometric. A learned potential (PET-OMat) chose its cut and starting positions, from which r²SCAN relaxed it, with its middle held. A reconstruction may have been missed, and no other thickness was tried.", "The values leave out spin–orbit coupling."], "values": {"mean_surface_energy_J_per_m2": 3.17, "work_function_eV": [4.85, 4.91], "mean_tensile_surface_stress_averaged_over_directions_N_per_m": 2.6, "outer_atoms_move_out_from_slab_middle_A": [{"Be": -0.13}, {"Be": -0.09}]}, "structure": {"cell": {"a": 4.355, "c": 7.112}, "sites": [["Re", "4f", "1/3", "2/3", 0.0621], ["Be", "2a", 0, 0, 0], ["Be", "6h", 0.831, 0.662, 0.25]], "relaxed_in": "r²SCAN", "starting_structure": "a calculated one from the Materials Project", "slab": {"atoms": 36, "thickness_A": 11.3, "surface_cell": {"a": 4.36, "b": 7.11, "gamma": 90.0}}}, "ground_state": {"method": "r²SCAN", "program": "dft", "energy_above_hull_meV_per_atom": 0, "magnetic_order": "none"}, "notes_on_the_results": {"notes": ["The cut breaks 45.2 Re–Be (2.55 Å), 32.3 Be–Be (2.19 to 2.21 Å) and 6.5 Re–Re (2.67 Å) bonds per nm², for the two new faces together.", "Another cut of this face gives 3.14 J/m²."]}, "run_times": {"this_property": ["The learned potential PET-OMat, first guess at the structure, which DFT may not use (12 atoms): 6 s on 4 vCPUs (AMD EPYC).", "The learned potential PET-OMat, screening and relaxations of candidate slabs, 3 runs (at most 112 atoms): from 65 s (1 face) to 2.4 min (12 faces) on 16 vCPUs, summing to 4.8 min.", "r²SCAN relaxation in a fixed cell, 5 runs (cell with vacuum): from 18 s (24 atoms, 81 k-points, 6 steps) to 1.7 min (96 atoms, 25 k-points, 6 steps) on 16 vCPUs, summing to 5.1 min.", "r²SCAN single point, 7 runs: from 12 s (24 atoms, 169 k-points, cell with vacuum) to 2.1 min (96 atoms, 49 k-points, cell with vacuum) on 16 vCPUs, summing to 6.6 min.", "r²SCAN single point, 3 runs (12 atoms): from 21 s (1,690 k-points) to 2.0 min (1,820 k-points) on 4 vCPUs (Intel Xeon), summing to 3.7 min.", "Together these used 4.7 vCPU-hours.", "These runs were for 5 cuts of its faces together."]}}